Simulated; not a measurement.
{"formula": "CaMg2MoN4", "space_group": "Pmn2_1", "property": "large polarons", "method": {"name": "r²SCAN, by Fröhlich's model and Feynman's solution of it, from the band masses, the Born charges and the vibrations at Γ", "program": "dft", "known_error": "In our tests on six simple semiconductors and halides, the electrons' coupling lay within 20% of the value that follows from measurements in five (listed by Devreese, arXiv:cond-mat/0004497) and was half of it in CuCl (whose measured phonon we took from memory), and holes, edges of d or f bands and compounds of Pb, Bi or Po weren't tested."}, "notes": ["Masses are in electron masses, at the polar phonons' energy from each band edge, and α is the Fröhlich coupling. The model leaves out short-range forces, which can trap a carrier whatever its α.", "Here k is in the reciprocal vectors of the cell that is given.", "The remaining notes are on the crystal's structure and ground state.", "The gap in r²SCAN is typically 20 to 30% too narrow, by our tests."], "structure": {"cell": {"a": 7.186, "b": 5.843, "c": 5.317}, "sites": [["Ca", "2a", 0, 0.1676, 0], ["Mg", "4b", 0.2464, 0.3306, 0.4831], ["Mo", "2a", 0, 0.8128, 0.4731], ["N", "2a", 0, 0.1317, 0.5379], ["N", "2a", 0, 0.7837, 0.1267], ["N", "4b", 0.2117, 0.6689, 0.5936]], "relaxed_in": "r²SCAN", "starting_structure": "a calculated one from the Alexandria database"}, "values": {"electron_frohlich_coupling": 2.29, "electron_polaron_binding_meV": 180, "electron_polaron_mass_m_e": 4.2, "hole_frohlich_coupling": 2.89, "hole_polaron_binding_meV": 229, "hole_polaron_mass_m_e": 8.1, "mean_longitudinal_polar_phonon_meV": 76}, "ground_state": {"method": "r²SCAN", "program": "dft", "energy_above_hull_meV_per_atom": 1, "magnetic_order": "none"}, "notes_on_the_results": {"notes": ["ε∞ is 4.93 and ε₀ is 10.2, and 1/ε∞ − 1/ε₀, as a mean over directions, is 0.104. The longitudinal polar modes that screen most lie between 41 and 107 meV.", "Electrons, at a point near k = (0.5, 0.2, 0.5): the conductivity mass is 2.4, and α uses ⟨√m⟩² = 2.6, over 2 bands. Summed over the polar modes, α is 2.29, and with a mean phonon of 76 meV the length √(ħ/2mω) is 4.4 Å. The polaron is bound by 180 meV, and its mass is 4.2. With the band's anisotropy, the coupling adds to the polaron's mass, to first order, as α = 2.70 would in a round band. The bands' mixing, which is left out, would make the polaron heavier. By direction and band, the masses run from about 1.2 to 11 or more, so one mass stands for them only roughly. So heavy a carrier, with so short a length, may really be a small polaron, which this model doesn't describe. The band is no ellipsoid, and by a rough estimate its warping could change the polaron's mass by a tenth to a fifth.", "Holes, at the zone-boundary point k = (0, 0.5, 0): the conductivity mass is 4.2, and α uses ⟨√m⟩² = 4.1, over 2 bands. Summed over the polar modes, α is 2.89, and with a mean phonon of 76 meV the length √(ħ/2mω) is 3.5 Å. The polaron is bound by 229 meV, and its mass is 8.1. With the band's anisotropy, the coupling adds to the polaron's mass, to first order, as α = 3.21 would in a round band. The bands' mixing, which is left out, would make the polaron heavier. By direction and band, the masses run from about 1.9 to 11 or more, so one mass stands for them only roughly. So heavy a carrier, with so short a length, may really be a small polaron, which this model doesn't describe. Many carriers would lie further from the edge than the band was followed, so the conductivity mass and the polaron's mass are rough. The band is no ellipsoid, and by a rough estimate its warping could change the polaron's mass by a tenth to a fifth.", "Each band within 0.12 eV of an edge is calculated out to 0.4 Å⁻¹ from it, and interpolated smoothly between the calculated directions. The conductivity mass is from the carriers' mean squared speed in those bands, by Boltzmann's weights. Their kT is set to two fifths of the phonons' energy, so that a parabolic band's current would be carried at that energy.", "For the coupling and the range of masses, a band is taken as a parabola in each direction, which understates α and the polaron's mass where it flattens further out. Where it doesn't reach the phonons' energy, the parabola is fitted where it comes nearest to that, and is rough. In the coupling, a split-off band counts by its Boltzmann factor at 300 K, or is left out if it's over 0.04 eV away and flat in some direction. A polaron's mass is the conductivity mass times the factor that Feynman's whole solution gives for the ellipsoid that best fits its band."]}, "run_times": {"this_property": ["r²SCAN DFPT Γ-point phonons, permittivity and Born charges with their ground state (16 atoms, 48 k-points, further k-points of its own for the field's response): 32 s on 16 vCPUs (Intel Xeon).", "r²SCAN single point with band energies (16 atoms, 48 k-points, bands at 98 k-points): 13 s on 16 vCPUs (Intel Xeon).", "r²SCAN single point with band energies, 2 runs (16 atoms, 48 k-points): 11 s (bands at 4 k-points) and 37 s (bands at 56 k-points) on 4 vCPUs (Intel Xeon).", "Together these used 15 vCPU-minutes."]}}